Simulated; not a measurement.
{"formula": "Cu2InAlS4", "space_group": "I-42m", "property": "point defect", "of": {"defect": "Mg on In's site"}, "method": {"name": "r²SCAN supercell at one k-point, searched from several starting structures in PBEsol, corrected for its size, and set against HSE06's band edges", "program": "VASP 6.6.1, with our DFT code for the band edges and the permittivity, and pydefect 0.10.1 for the correction", "known_error": "Twenty-four acceptors' levels were 0.26 eV from measured ones on average, and mostly too deep; formation energies were 0.5 eV off for Schottky and Frenkel pairs, nearly all in halides, and a like calculation of neutral oxygen vacancies was 0.8 eV off."}, "notes": ["Charges from +1 to −1 were calculated, in a supercell of 48 atoms whose images lie 10.1 Å apart. There, at one mean-value k-point, away from Γ, VASP relaxed six defect structures with PBEsol, and then, with r²SCAN, the best at each charge that the defect held. A relaxation stops, often at its first step in the second functional, once it is predicted to gain under 4 meV more in the first or 8 meV in the second, and that gain is counted. One that runs out of steps may have up to 50 meV left. The size correction (after Kumagai and Oba) uses a static permittivity of 8.7 to 9.8 by axis.", "Only the nearest neighbours are listed, so longer bonds may be left out.", "The remaining notes are on the crystal's structure and ground state.", "r²SCAN puts Cu's and Ag's filled d levels too high, so such a compound's gap is typically 0.6 to 1.1 eV too narrow, and can close."], "values": {"host_band_gap_eV": 1.76, "stable_charges": [0, -1], "transition_levels": [{"charges": "0/-1", "above_valence_band_eV": 0.14, "below_conduction_band_eV": 1.62, "kind": "shallow acceptor"}], "formation_energy_with_fermi_level_at_valence_band_top_eV": {"0": 0.81, "-1": 0.95}, "formation_energy_with_fermi_level_in_mid_gap_eV": 0.07, "growth_for_these_energies": {"favours_the_defect": "most", "chemical_potentials_from_elements_at_0_K_eV": {"Mg": -2.71, "In": -1.27}, "in_equilibrium_with": ["solid CuAlS₂ from the Materials Project", "solid MgS from the Materials Project", "solid Cu₂InS₃ from Alexandria"]}}, "structure": {"cell": {"a": 5.416, "c": 10.739}, "sites": [["Cu", "4d", 0, 0.5, 0.25], ["In", "2a", 0, 0, 0], ["Al", "2b", 0, 0, 0.5], ["S", "8i", 0.2325, 0.2325, 0.3689]], "relaxed_in": "r²SCAN", "starting_structure": "a calculated one from the Alexandria database"}, "ground_state": {"method": "r²SCAN", "program": "our DFT code", "energy_above_hull_meV_per_atom": 4, "magnetic_order": "none"}, "notes_on_the_results": {"notes": ["Aligned by the mean electrostatic potential, HSE06's valence-band top lies 0.76 eV below r²SCAN's, and its conduction-band bottom 0.09 eV above r²SCAN's, whose gap is 0.91 eV with the supercell's settings. Unless it is said below, a deep level stays put while those edges move, so its depth changes by that edge's shift.", "The level (0/−1) is shallow: no deeper state of its hole was found by a search that began in PBEsol, and a hydrogen-like model with a calculated band mass of 0.89 free-electron masses binds it by roughly 0.14 eV.", "At a charge of −1, it has 4 S at 2.43 Å, where In had 4 S at 2.49 Å.", "These energies put the crystal 4 meV per atom above its competing phases of other formulas, which is within the functional's error, so it is taken as level with them, which narrows the chemical potentials' range or fixes them.", "With the Fermi level less than 0.81 eV below the conduction-band bottom its energy is below zero, so it would form until it had pushed the Fermi level back."]}, "run_times": {"this_property": ["Our DFT code, r²SCAN single point (8 atoms, 75 k-points): 8 s on 4 vCPUs (AMD EPYC).", "Our DFT code, HSE06 single point with band energies (8 atoms, 5×5×5 k-mesh, bands at 1 k-point): 44 s on 16 vCPUs (AMD EPYC).", "Our DFT code, r²SCAN single point with band energies (8 atoms, 147 k-points, bands at 4 k-points): 9 s on 4 vCPUs (AMD EPYC).", "Our DFT code, r²SCAN DFPT Γ-point phonons, permittivity and Born charges with their ground state (8 atoms, 147 k-points, 9×9×9 k-mesh for the density and further k-points of its own for the field's response): 49 s on 16 vCPUs (AMD EPYC).", "pydefect, finite-size charge corrections, 5 runs: 2 to 3 s each on 4 vCPUs (AMD EPYC), summing to 11 s.", "Its runs, timed or not, include those on the perfect crystal, and any on an element, but not those behind its hull of competing phases."]}}